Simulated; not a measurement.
{"formula": "Ga2SiF6", "space_group": "Pnnm", "property": "orbital make-up of the electronic states", "method": {"name": "r²SCAN, with Löwdin's projections of the states", "program": "our DFT code", "known_error": "In our tests on 61 crystals, our DFT code and VASP agreed within 0.05 eV on a centre and 1 point on a share nine times in ten, but another choice of orbitals often changes a share by 10 to 60% of itself, and typically moves a centre by 0.1 eV, or by 0.3 for an early metal's d and 0.7 for a metal's p."}, "notes": ["Our DFT code projects the states on free atoms' orbitals, made orthogonal by Löwdin's method, and our own script averages over energy, so counts and shares are approximate.", "A shell's centre is the mean energy of the middle 80% of its filled states, over all its element's atoms, and its marks are the means around their 10% and 90% points. Its count includes its share of the bonds, so a formally empty shell has one too.", "What a shell has below the lowest energy that is counted, as in the 2s bands of N, O and F, is left out, so its count can be short.", "Energies are from the valence-band top, and states are counted down to −12 eV, or −17 for Ga 4s. A shell may have gaps between its marks, so its centre is a mean and needn't be a level. Weight in a distant band can pull a mark far out, and the centre too.", "The shares of the highest filled and the lowest empty state are means over any states that are degenerate with them. Those within 0.3 eV can differ, since a flatter band nearby can outweigh that state.", "The rest of the states lies in shells that aren't named, such as most elements' outer s, or in no orbital, as between the atoms.", "The remaining notes are on the crystal's structure and ground state.", "The gap of a halide in r²SCAN is typically 25 to 35% too narrow, by our tests."], "values": {"filled_shells": {"Ga 4s": {"electrons_per_atom": 1.8, "centre_eV": -1.46, "lower_mark_eV": -6.1, "upper_mark_eV": -0.1}, "Ga 4p": {"electrons_per_atom": 0.5, "centre_eV": -3.59, "lower_mark_eV": -6.7, "upper_mark_eV": -0.8}, "Si 3p": {"electrons_per_atom": 0.7, "centre_eV": -6.75, "lower_mark_eV": -7.3, "upper_mark_eV": -4.9}, "F 2p": {"electrons_per_atom": 5.6, "centre_eV": -4.73, "lower_mark_eV": -7.2, "upper_mark_eV": -3.1}}, "shares_within_0.3_eV_of_the_valence_band_top_percent": {"Ga 4s": 76, "F 2p": 19, "Ga 4p": 3, "Si 3p": 1, "the rest": 2}, "shares_within_0.3_eV_of_the_conduction_band_bottom_percent": {"Ga 4p": 86, "F 2p": 4, "Ga 4s": 1, "the rest": 9}, "shares_of_the_highest_filled_state_percent": {"Ga 4s": 72, "F 2p": 22, "Ga 4p": 3, "Si 3p": 1, "the rest": 1}, "shares_of_the_lowest_empty_state_percent": {"Ga 4p": 87, "F 2p": 4, "the rest": 9}}, "structure": {"cell": {"a": 7.27, "b": 7.873, "c": 5.353}, "sites": [["Ga", "4g", 0.4263, 0.2182, 0], ["Si", "2a", 0, 0, 0], ["F", "4g", 0.1108, 0.1902, 0], ["F", "8h", 0.1457, 0.9284, 0.2245]], "relaxed_in": "r²SCAN", "starting_structure": "a calculated one from the Alexandria database"}, "ground_state": {"method": "r²SCAN", "program": "our DFT code", "energy_above_hull_meV_per_atom": 104, "magnetic_order": "none"}, "notes_on_the_results": {"notes": ["The remaining notes are on the crystal's structure and ground state.", "The crystal's relaxation began in space group P2_1/c with 18 atoms in the primitive cell, and ended within 0.03 Å of the higher symmetry of space group Pnnm."]}, "run_times": {"this_property": ["Our DFT code, r²SCAN single point with density of states (18 atoms, 80 k-points, 616-point k-mesh for the density of states): 34 s on 16 vCPUs (AMD EPYC)."]}}